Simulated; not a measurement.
{"film": "amorphous In–Ga–Zn oxide (In:Ga:Zn = 3:1:1)", "defect": "one added H", "series": "Added H atoms in amorphous In–Ga–Zn oxide (In:Ga:Zn = 3:1:1), from site to site", "method": "Plane-wave PAW DFT in our DFT code, at the one k-point (¼, ¼, ¼) and at the film's own fixed lattice. r²SCAN found the structures, with the middle of a smooth cutoff at 330 eV in the searches and then at 540 eV. HSE06, DD-PBE0 and HISS are single points at those structures, at 510 eV. DD-PBE0 has 1/ε∞ = 0.26 of exact exchange, by the film's calculated ε∞, and HISS is a double range-separated hybrid. An even number of electrons was relaxed without spin, and then tested for a lower magnetic state in r²SCAN, but in the hybrids only at saddles with a narrow gap. \"HSE06, relaxed\" is no single point, but has each structure converged again in HSE06. At each charge DFT relaxed starting structures about the site, and for a full shell that stayed there a learned potential proposed more. The lowest form at the site was taken, which needn't be the lowest in the cell. Where hops were searched, it then settled, step by step, into any lower minimum that it reaches with its electrons kept, either over less than 0.2 eV or, if that minimum is no hop away, by a way no higher than its lowest hop. Values are for the settled form unless they say otherwise. H was searched throughout one sphere, of radius 3.5 Å about an O, so its forms lie at different places. At +1 it's a hydroxyl. At −1 it was searched as H⁻ on metal, and separately as a hydroxyl beside two electrons that metals trap within 4.2 Å of the H, and a level takes the lower of those in each method unless it says otherwise. That second search mostly began by drawing two metals together as the O between them made way. It had no learned potential, hops or settling, so how fast its form arises is unknown, and charge 0 wasn't started from it. A hop moves an O or H by over 1.5 Å to another site, or changes what an H is bonded to. It keeps any trapped electrons at every minimum and saddle on its way, and in r²SCAN has a barrier back of at least 0.15 eV. Its barrier is r²SCAN's highest saddle over the start, with no zero-point energy or correction for images. Where it has several, those within 0.1 eV of that one were tested too, and some lower ones, as where its prefactor is large. Its rate adds the waiting time over any of them that lengthens the wait by a quarter or more in some method. An untested one may still be the slowest. A rate is along that one way, and counts no time in any minimum but the start. A hop's end may fall further. A single hop may be undone, so these aren't the activation energies of diffusion. Climbing-image nudged elastic bands (NEBs) ran towards the likeliest neighbouring minima. A saddle was sought at each hump, and any that converged was relaxed down both sides, until saddles, or NEBs with no hump, joined the two ends, or a few rounds had run. The lowest hops found are given, with each sort of end in turn. Rates are from harmonic transition-state theory with quantum modes and no thermal expansion, times Skodje and Truhlar's tunnelling factor for a parabolic barrier. A prefactor is one saddle's rate divided by exp(−barrier/kT), so it includes the zero-point energy, which the barrier leaves out. Every method's rate has r²SCAN's prefactor, in which any other mode within 15 cm⁻¹ of zero counts as 15. The modes are the whole cell's, at the lower cutoff. Structures and charges are r²SCAN's. In, Ga and Zn count as bonded to O within 2.65, 2.35 and 2.5 Å, and to H within 2.45, 2.2 and 2.25. A bond to O is broken or made if it passes that by 0.15 Å on both sides. Coordinates are in Å from the O, the vacant site, the H or the middle of two H.", "film's_making": "The film is modelled by 8 cubic, periodic and stoichiometric cells of 168 atoms, with no surface and no hydrogen of their own. A learned potential cooled each from a melt, at 10 K/ps from 1,900 to 700 K, at no pressure. r²SCAN relaxed the cells to zero pressure, though a cube keeps a shear stress of about 1 GPa, and aged them: it put a vacancy (neutral, and +2) or a proton at each O, or a hydride beside each metal atom, relaxed, undid that and relaxed again, and kept any form that was over 0.04 eV lower with no O–O or metal–metal bond. A wider search can still find lower ones. A sputtered or ALD film isn't made so, and its structure may differ.", "known_errors": "At 34 sites r²SCAN's search was repeated with twice the effort and another seed. Of their 50 lowest barriers, 37 stayed within 0.05 eV. The rest moved by a median of 24%, and three several-fold, mostly as the defect began in another form. At the full cutoff and with opposite finite differences, 12 hops' r²SCAN prefactors moved by 0.08 of a decade (root mean square; 20%), but the harmonic approximation itself wasn't tested. Converged again in cells eight times as large, in r²SCAN at the lower cutoff, 61 barriers moved by 0.10 eV (root mean square; 12% of their mean), and most where the defect rearranges the film widely. Nine more had saddles whose filled level lay over r²SCAN's conduction edge or within 0.3 eV of it, and at least four of those ionised. Even with their electrons kept at the defect, the nine fell by 25% on average (17% in HSE06 at those structures), and two by over 75%. At the same structures, 31 r²SCAN barriers differed in VASP by 0.05 eV (root mean square; 6%). Against the RPA at the same structures, 36 barriers of defects with H were on average 12% lower in r²SCAN, and 7 to 8% in HSE06 and DD-PBE0, while HISS's scattered by 12%. For 24 of bare vacancies, the root mean square difference was 5% in HSE06 and DD-PBE0, 10% in r²SCAN and 14% in HISS. ", "lab_check": "We found no measurement of single hops in a film, or of H⁻'s, so only H⁺'s long-range diffusion was tested. For H⁺ in crystalline In₂O₃, HSE06's diffusivity at 450 °C was 6 times the measured one, within our bar of 30 times, but its activation energy was 44% (0.21 eV) too high, which misses our bar of 25%. In amorphous InGaZnO₄, HSE06's diffusivity (a geometric mean of eight cells) was off from four measured ones by a factor of 12 (from the logarithms' root mean square), within the bar of 30, being about 12 times too low at 100 °C and 19 times too high at 400. Its activation energy was 54% (0.44 eV) over the slope through those four, which misses the bar of 25%, and the other methods' were 46 to 68% over. The search was widened after the first comparison, in which HSE06 had a factor of 14 and 61%. The four are from one study, by way of a later paper's figure, of films rich in H whose ratio we took to be 1:1:1, and don't lie on one line: deuterium's slope up to 200 °C is 0.89 eV, and H's from 300 °C is 1.29. In crystalline ZnO, where we set no bar as measured slopes disagree, HSE06's diffusivity at 300 °C was about 85 times two measured ones, which traps may lower. Models of films' anneals and transistors' drift that were built on like calculations have missed their tests against measurements.", "cell": {"atoms": "In42 Ga14 Zn14 O98", "side_Å": 12.91, "film's_density_g/cm³": 6.27}, "site": "cell 2, site 159, an O that was chosen at random, apart from its cell's others", "charges": [{"charge": "+1", "start": {"hydrogen_is": "a hydroxyl", "hydrogen": [{"nearest_O_Å": 0.975, "next_O_Å": 2.06, "between_those_O_Å": 2.88, "nearest_O's_metals": "Zn at 2.12 Å (4 O), In at 2.22 Å (6 O), In at 2.23 Å (5 O)", "Bader_charge_e": 0.58}]}, "search": "14 relaxations at neighbouring places, 30 NEBs and 42 saddles", "hops": [{"hop": "the proton moves to another O", "saddles_on_the_way": 1, "H_moves_Å": [1.09], "film's_change": {"furthest_move": "In by 0.44 Å"}, "saddle": {"its_unstable_mode_moves_most": "H", "hydrogen": [{"nearest_O_Å": 1.221, "next_O_Å": 1.27, "between_those_O_Å": 2.48, "nearest_O's_metals": "In at 2.20 Å (6 O), In at 2.26 Å (5 O), In at 2.32 Å (6 O)", "Bader_charge_e": 0.6}], "atoms_within_3.5_Å_of_the_moving_H_xyz": "H 0.00 0.00 0.00; O -0.83 -0.48 0.76; O 0.83 0.71 -0.64; In 1.65 1.21 1.28; In -1.98 1.46 0.59; O -0.20 2.35 1.31; In -1.41 -2.44 -0.07; O -1.65 1.89 -1.45; Zn 0.17 2.60 -1.30; In 2.73 -0.05 -1.46; O 3.06 -0.35 0.61; Zn -1.96 0.10 -2.45; O 0.04 -2.74 -1.61; In -0.44 -1.25 2.90; O 0.69 0.63 3.24; O -2.58 -1.57 -1.69", "imaginary_wavenumber_cm⁻¹": 1080}, "end": {"hydrogen_is": "a hydroxyl", "hydrogen": [{"nearest_O_Å": 0.997, "next_O_Å": 1.81, "between_those_O_Å": 2.77, "nearest_O's_metals": "In at 2.24 Å (6 O), In at 2.32 Å (6 O), In at 2.35 Å (5 O)", "Bader_charge_e": 0.6}]}, "end_over_the_start_eV": {"r²SCAN": 0.17, "HSE06": 0.19, "DD-PBE0": 0.19, "HISS": 0.24, "HSE06, relaxed": 0.18}, "barrier_eV": {"r²SCAN": 0.35, "HSE06": 0.39, "DD-PBE0": 0.41, "HISS": 0.51, "HSE06, relaxed": 0.39}, "barrier's_range_across_methods": {"eV": 0.16, "percent_of_their_mean": 39}, "zero-point_change_eV": -0.14, "rates": {"100 °C": {"prefactor_THz": 440.0, "log10_of_the_rate_per_second": {"r²SCAN": 9.9, "HSE06": 9.3, "DD-PBE0": 9.2, "HISS": 7.7, "HSE06, relaxed": 9.4}, "range_in_decades": 2.2, "H's_rate_over_D's": 3.4}, "250 °C": {"prefactor_THz": 130.0, "log10_of_the_rate_per_second": {"r²SCAN": 10.7, "HSE06": 10.3, "DD-PBE0": 10.2, "HISS": 9.2, "HSE06, relaxed": 10.4}, "range_in_decades": 1.5, "H's_rate_over_D's": 2.6}, "400 °C": {"prefactor_THz": 71.0, "log10_of_the_rate_per_second": {"r²SCAN": 11.2, "HSE06": 10.9, "DD-PBE0": 10.8, "HISS": 10.0, "HSE06, relaxed": 11.0}, "range_in_decades": 1.2, "H's_rate_over_D's": 2.2}}}, {"hop": "the proton moves to another O", "saddles_on_the_way": 2, "at_the_highest": "a rearrangement on the way", "H_moves_Å": [1.68], "film's_change": {"furthest_move": "O by 1.30 Å", "move_over_0.5_Å": "2 O and 2 In", "bonds_broken": "4 In–O", "bonds_made": "2 In–O"}, "saddle": {"its_unstable_mode_moves_most": "O", "hydrogen": [{"nearest_O_Å": 0.965, "next_O_Å": 2.36, "between_those_O_Å": 2.78, "nearest_O's_metals": "Zn at 2.12 Å (4 O), In at 2.20 Å (6 O), In at 2.24 Å (5 O)", "Bader_charge_e": 0.55}], "moving_O's_metals": "Zn at 1.87 Å (5 O), In at 2.03 Å (6 O)", "atoms_within_3.5_Å_of_the_moving_O_xyz": "O 0.00 0.00 0.00; Zn 1.14 -1.28 -0.76; In -0.12 2.03 -0.01; O -2.35 -1.35 0.17; In -1.73 -1.43 -1.90; Zn -1.55 -1.60 1.98; O 2.69 -1.22 0.68; O -2.33 2.03 0.18; Ga -3.10 0.38 -0.04; In 0.91 0.41 2.96; O -0.50 2.29 -2.07; O 0.36 2.29 2.11; O 0.53 -3.09 0.10; O 0.24 -1.56 2.83; O 0.06 -2.21 -2.56", "imaginary_wavenumber_cm⁻¹": 122}, "end": {"hydrogen_is": "a hydroxyl", "hydrogen": [{"nearest_O_Å": 1.031, "next_O_Å": 1.55, "between_those_O_Å": 2.58, "nearest_O's_metals": "Zn at 1.95 Å (4 O), In at 2.23 Å (6 O), In at 2.25 Å (6 O)", "Bader_charge_e": 0.62}]}, "end_over_the_start_eV": {"r²SCAN": 0.32, "HSE06": 0.25, "DD-PBE0": 0.26, "HISS": 0.25, "HSE06, relaxed": 0.26}, "barrier_eV": {"r²SCAN": 0.48, "HSE06": 0.52, "DD-PBE0": 0.52, "HISS": 0.59, "HSE06, relaxed": 0.51}, "barrier's_range_across_methods": {"eV": 0.11, "percent_of_their_mean": 22}, "zero-point_change_eV": -0.02, "rates": {"100 °C": {"prefactor_THz": 6.9, "log10_of_the_rate_per_second": {"r²SCAN": 6.4, "HSE06": 5.8, "DD-PBE0": 5.8, "HISS": 4.9, "HSE06, relaxed": 5.9}, "range_in_decades": 1.5, "H's_rate_over_D's": 1.0}, "250 °C": {"prefactor_THz": 6.5, "log10_of_the_rate_per_second": {"r²SCAN": 8.2, "HSE06": 7.8, "DD-PBE0": 7.8, "HISS": 7.1, "HSE06, relaxed": 7.9}, "range_in_decades": 1.1, "H's_rate_over_D's": 1.0}, "400 °C": {"prefactor_THz": 6.4, "log10_of_the_rate_per_second": {"r²SCAN": 9.2, "HSE06": 8.9, "DD-PBE0": 8.9, "HISS": 8.4, "HSE06, relaxed": 9.0}, "range_in_decades": 0.9, "H's_rate_over_D's": 1.0}}}, {"hop": "the proton moves to another O", "saddles_on_the_way": 4, "H_moves_Å": [2.17], "film's_change": {"furthest_move": "O by 1.35 Å", "move_over_0.5_Å": "3 O and 3 In", "bonds_broken": "3 In–O and 1 Zn–O", "bonds_made": "4 In–O"}, "saddle": {"its_unstable_mode_moves_most": "H", "hydrogen": [{"nearest_O_Å": 1.178, "next_O_Å": 1.27, "between_those_O_Å": 2.4, "nearest_O's_metals": "Zn at 2.09 Å (4 O), In at 2.15 Å (5 O), Zn at 2.23 Å (4 O), In at 2.61 Å (6 O)", "Bader_charge_e": 0.6}], "atoms_within_3.5_Å_of_the_moving_H_xyz": "H 0.00 0.00 0.00; O -1.02 0.58 -0.14; O 1.22 -0.21 0.29; Zn 0.86 1.77 0.03; Zn -1.63 -1.05 -1.30; In -1.63 0.40 1.92; O 0.23 1.16 2.53; In 1.33 -0.69 2.38; O -0.23 -1.26 -2.58; O -0.61 -1.59 2.36; O 1.46 2.03 -1.85; In 3.20 -0.95 -0.22; In 0.82 0.56 -3.23; O 2.50 -0.58 -2.24; O -2.21 -2.60 -0.32", "imaginary_wavenumber_cm⁻¹": 768}, "end": {"hydrogen_is": "a hydroxyl", "hydrogen": [{"nearest_O_Å": 0.994, "next_O_Å": 1.79, "between_those_O_Å": 2.77, "nearest_O's_metals": "Zn at 1.98 Å (4 O), In at 2.18 Å (6 O), In at 2.57 Å (7 O)", "Bader_charge_e": 0.6}]}, "end_over_the_start_eV": {"r²SCAN": 0.47, "HSE06": 0.43, "DD-PBE0": 0.44, "HISS": 0.5, "HSE06, relaxed": 0.43}, "barrier_eV": {"r²SCAN": 0.72, "HSE06": 0.75, "DD-PBE0": 0.76, "HISS": 0.88, "HSE06, relaxed": 0.73}, "barrier's_range_across_methods": {"eV": 0.16, "percent_of_their_mean": 21}, "zero-point_change_eV": -0.13, "other_saddles_that_slow_it": [{"over_r²SCAN's_highest_eV": {"r²SCAN": -0.01, "HSE06": -0.02, "DD-PBE0": -0.02, "HISS": -0.05}, "imaginary_wavenumber_cm⁻¹": 849, "zero-point_change_eV": -0.13, "prefactor_THz": {"100 °C": 200.0, "250 °C": 72.0, "400 °C": 41.0}}, {"over_r²SCAN's_highest_eV": {"r²SCAN": -0.09, "HSE06": -0.16, "DD-PBE0": -0.17, "HISS": -0.22}, "imaginary_wavenumber_cm⁻¹": 952, "zero-point_change_eV": -0.1, "prefactor_THz": {"100 °C": 33.0, "250 °C": 11.0, "400 °C": 6.0}}], "rates": {"100 °C": {"prefactor_THz": 180.0, "log10_of_the_rate_per_second": {"r²SCAN": 4.2, "HSE06": 4.0, "DD-PBE0": 3.8, "HISS": 2.2, "HSE06, relaxed": 4.2}, "range_in_decades": 2.0, "H's_rate_over_D's": 3.6}, "250 °C": {"prefactor_THz": 63.0, "log10_of_the_rate_per_second": {"r²SCAN": 6.4, "HSE06": 6.4, "DD-PBE0": 6.2, "HISS": 5.1, "HSE06, relaxed": 6.5}, "range_in_decades": 1.4, "H's_rate_over_D's": 2.7}, "400 °C": {"prefactor_THz": 36.0, "log10_of_the_rate_per_second": {"r²SCAN": 7.6, "HSE06": 7.7, "DD-PBE0": 7.5, "HISS": 6.7, "HSE06, relaxed": 7.8}, "range_in_decades": 1.0, "H's_rate_over_D's": 2.3}}, "notes": ["Its rates, and H's over D's (in r²SCAN), count the other saddles given too, while the barrier and the prefactor beside them are those of r²SCAN's highest alone. A height over it is from single points at both saddles, as the search left them, with spin tested only at a narrow gap. Relaxed HSE06 takes HSE06's."]}]}, {"charge": "−1", "start": {"hydrogen_is": "H on metal", "hydrogen": [{"nearest_O_Å": 2.427, "its_metals": "Zn at 1.63 Å (3 O), Zn at 1.75 Å (3 O)", "Bader_charge_e": -0.45}]}, "search": "22 relaxations at neighbouring places, 13 NEBs and 19 saddles", "ionising": "It can give electrons to the conduction band, as it becomes a hydroxyl. In r²SCAN the lowest such way found has its top 0.84 eV over the start. That is only an upper bound, and has no rate, since the band lies well over its true edge at this k-point.", "hops": [{"hop": "H moves among the metals", "saddles_on_the_way": 1, "H_moves_Å": [2.58], "film's_change": {"furthest_move": "O by 1.12 Å", "move_over_0.5_Å": "3 O and 1 Zn", "bonds_broken": "1 In–O and 1 Zn–O", "bonds_made": "1 In–O and 2 Zn–O"}, "saddle": {"its_unstable_mode_moves_most": "H", "hydrogen": [{"nearest_O_Å": 2.465, "its_metals": "Zn at 1.75 Å (3 O), In at 2.05 Å (5 O)", "Bader_charge_e": -0.46}], "atoms_within_3.5_Å_of_the_moving_H_xyz": "H 0.00 0.00 0.00; Zn 1.04 1.27 -0.62; In -1.00 -1.66 0.66; Zn -1.70 0.32 -1.63; O -2.26 0.07 0.98; O 0.48 2.30 0.88; O 1.78 -0.21 -1.79; O -1.22 -1.75 -1.46; O 0.94 -2.51 0.37; In 0.83 -2.04 -1.77; Zn 1.85 -1.57 2.24; O -1.84 2.44 -1.28; O 1.02 2.28 -2.26; In -1.40 3.07 0.73; Zn 3.38 -0.37 -0.68", "imaginary_wavenumber_cm⁻¹": 327}, "end": {"hydrogen_is": "H on metal", "hydrogen": [{"nearest_O_Å": 2.595, "its_metals": "Zn at 1.66 Å (3 O), In at 1.94 Å (5 O)", "Bader_charge_e": -0.42}]}, "end_over_the_start_eV": {"r²SCAN": -0.43, "HSE06": -0.31, "DD-PBE0": -0.31, "HISS": -0.26, "HSE06, relaxed": -0.32}, "barrier_eV": {"r²SCAN": 0.58, "HSE06": 0.66, "DD-PBE0": 0.68, "HISS": 0.83, "HSE06, relaxed": 0.66}, "barrier's_range_across_methods": {"eV": 0.26, "percent_of_their_mean": 38}, "zero-point_change_eV": -0.1, "rates": {"100 °C": {"prefactor_THz": 670.0, "log10_of_the_rate_per_second": {"r²SCAN": 7.0, "HSE06": 5.8, "DD-PBE0": 5.7, "HISS": 3.6, "HSE06, relaxed": 5.9}, "range_in_decades": 3.5, "H's_rate_over_D's": 1.8}, "250 °C": {"prefactor_THz": 410.0, "log10_of_the_rate_per_second": {"r²SCAN": 9.1, "HSE06": 8.2, "DD-PBE0": 8.1, "HISS": 6.6, "HSE06, relaxed": 8.2}, "range_in_decades": 2.5, "H's_rate_over_D's": 1.5}, "400 °C": {"prefactor_THz": 330.0, "log10_of_the_rate_per_second": {"r²SCAN": 10.2, "HSE06": 9.5, "DD-PBE0": 9.4, "HISS": 8.3, "HSE06, relaxed": 9.6}, "range_in_decades": 1.9, "H's_rate_over_D's": 1.4}}}]}], "note_on_the_runs": "A run of rough relaxations has up to four, with the time of all and the steps of the longest.", "run_times": ["rough r²SCAN relaxations of a search, in our DFT code, 10 runs (169 atoms): 120 to 466 s each on 8 vCPUs (AMD EPYC).", "rough r²SCAN bands, with their saddles and descents, in our DFT code, 43 runs (169 atoms): 154 to 2,199 s each on 8 vCPUs (AMD EPYC, Intel Xeon).", "r²SCAN saddle search and single point, in our DFT code, 5 runs (169 atoms): 298 to 1,055 s each on 8 vCPUs (AMD EPYC).", "single points in HSE06, DD-PBE0, HISS, with the search for lower states, in our DFT code, 8 runs (169 atoms): 39 to 53 s each on one H200.", "HSE06 saddle search and single point, in our DFT code, 4 runs (169 atoms): 29 to 47 s each on one H200.", "r²SCAN relaxation and single point, in our DFT code, 4 runs (169 atoms): 282 to 310 s each on 8 vCPUs (AMD EPYC).", "HSE06 relaxation and single point, in our DFT code, 4 runs (169 atoms): 22 to 31 s each on one H200.", "the whole cell's rough r²SCAN force constants, by finite differences, in our DFT code, 6 runs (169 atoms): 178 to 235 s each on one H200.", "the whole cell's rough r²SCAN force constants, by finite differences, in our DFT code, 2 runs (169 atoms): 195 to 198 s each on one H100.", "single points in r²SCAN, HSE06, DD-PBE0, HISS, with the search for lower states, in our DFT code, 3 runs (169 atoms): 46 to 60 s each on one H100."]}